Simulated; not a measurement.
{"formula": "BaIrF6", "space_group": "R-3", "property": "magnetocrystalline anisotropy and orbital moments", "method": {"name": "r²SCAN with spin–orbit coupling", "program": "dft", "known_error": "Our tests hardly cover such a crystal, and so don't give its error."}, "notes": ["These values belong to the calculated collinear order, which may well not be the real one, and another order would have others.", "With 4d and 5d ions we have set three insulators against measurements, whose sizes are uncertain by a factor of two or three. For SrRu₂O₆ and NaOsO₃ r²SCAN gave the measured easy axis, but a smaller size, by up to about five times, or fifteen with canting left out. For (NH₄)₂ReF₆, with rubidium standing in for its ammonium, it gave about twice the size that a powder's susceptibility suggests, and the other sign.", "The finest k-mesh has 432 points, with a smearing of 0.05 eV.", "The anisotropy is for 0 K, and includes the dipolar energy.", "The remaining notes are on the crystal's structure and ground state.", "A crystal with this formula and space group has been made, but this one began from another, predicted structure, and needn't have the same arrangement of atoms.", "With spin–orbit coupling a gap in r²SCAN is usually too narrow, so it needn't be nearer the real one than the gap without.", "The magnetic orders were compared without spin–orbit coupling, which is strong on Ir, and can change which is lowest.", "r²SCAN can choose the wrong magnetic order, or give one to a crystal that really has none."], "caution": "Some of these results are doubtful; see the notes after them.", "structure": {"cell": {"a": 5.422, "c": 15.48}, "sites": [["Ba", "3a", 0, 0, 0], ["Ir", "3b", 0, 0, 0.5], ["F", "18f", 0.0168, 0.4225, 0.0917]], "relaxed_in": "r²SCAN", "starting_structure": "a calculated one from the Alexandria database"}, "values": {"anisotropy_constant_MJ_per_m3": -13.5, "anisotropy_energy_meV_per_magnetic_atom": -11, "easy_plane_at_right_angles_to": "c", "direction_is_clear_of_the_known_error": null, "spin_magnetisation_T": 0.09}, "ground_state": {"method": "r²SCAN", "program": "dft", "energy_above_hull_meV_per_atom": 68, "magnetic_order": "ferromagnetic", "kind_of_order_is_decided_in_this_method": false}, "notes_on_the_results": {"notes": ["These values may be far off, even in sign, since it is an insulator whose Ir has 3 of one spin's d orbitals, and 2 of the other's, over 80% full.", "The anisotropy is from self-consistent runs with spin–orbit coupling, since second variation fails for it. In r²SCAN, without the coupling, the spin moments within atomic spheres are Ir 0.52, F 0.04 μB. Without spin–orbit coupling, and on a rough k-mesh, the gap is about 0.5 eV. With the coupling, the narrowest in the self-consistent runs is 0.33 eV.", "The spins come out lying in the plane at right angles to c. Along c they cost 11.08 meV per magnetic atom more, so K = −13.51 MJ/m³.", "No orbital moments are given, since they come from second variation, which fails for this crystal.", "The anisotropy field 2|K|/M would be 382.8 T, but no field, magnetic hardness or energy product is given as a value where μ₀M is under 0.2 T.", "The remaining notes are on the crystal's structure and ground state.", "The crystal lies 68 meV per atom above another structure of this formula, a measured one (COD 2016268) in space group R-3 too but with its atoms arranged differently.", "The magnetic order is undecided, since the lowest states are too close to rank with confidence.", "The gap depends on the order: in r²SCAN and on the same k-points, another state, with opposed spins and no net moment, has a gap that is 0.12 eV wider.", "Without a U, the gap in r²SCAN of a compound with moments on an open d shell can be several times too narrow.", "Spin–orbit coupling takes the ground state's largest spin moment from 0.52 to 0.32 μB."]}, "run_times": {"this_property": ["r²SCAN single point with force-theorem magnetic anisotropy, stopped by an error (8 atoms, 5×5×5 k-mesh, spin-polarised): 11 s on 16 vCPUs (AMD EPYC).", "r²SCAN single point (8 atoms, 5×5×5 k-mesh, spin-polarised): 15 s on 4 vCPUs (AMD EPYC).", "pymatgen, Ewald sums of magnetic dipoles: 1 s on 4 vCPUs (AMD EPYC).", "r²SCAN+SOC single point, 4 runs (8 atoms): from 20 s (5×5×5 k-mesh) to 2.2 min (432 k-points) on 16 vCPUs (AMD EPYC), summing to 4.2 min.", "Together these used 72 vCPU-minutes."]}}